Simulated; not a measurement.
{"step": "IrCl(CO)3* + Zn* → Ir(CO)3* + ZnCl*", "face": "Ir(111)", "about": "Part of a network of reactions for the thermal atomic layer deposition of Ir on itself. The slab was cut from the crystal at rev-vdW-DF2's lattice (a = 3.859 Å), and is 11.1 Å thick, with its lowest 67% of atoms held. In rev-vdW-DF2's tests of this slab with Cl, CO and an adatom, a finer k-mesh than the energies' moved an energy of adsorption by up to 0.02 eV (1.0%), a wider cell (where the site was the same) by 0.05 eV (2.3%), and more held layers by 0.06 eV (2.9%), where the percentages are of those energies' mean size.", "method": "Plane-wave PAW DFT in our DFT code. rev-vdW-DF2 made the structures and vibrations, from starts that learned potentials proposed, and r²SCAN+rVV10, optB88-vdW and RPBE are single points on those structures. optB88-vdW is close kin to rev-vdW-DF2, so their agreement shows little, and RPBE has no dispersion, so it binds large fragments too weakly. A star marks what is adsorbed. Each fragment is alone in its cell on a clean face, where a film that grows is crowded and rough. Energies are electronic, with no zero-point energy unless they say so. The slab is Ir96, with its lowest 64 atoms held, in a cell of 1.03 nm² by 30 Å, with a dipole correction. Its k-mesh is 2×2 shifted for structures and 3×3 shifted for energies, which are extrapolated from a Gaussian smearing of 0.2 eV. Each energy had a search for lower electronic states. rev-vdW-DF2's also tested for a magnet, and the other methods have spin only where it found one. Wavenumbers are with the slab held still, so by the reduced mass the stretch of a bond to one of its atoms is too low, by up to about half where that atom is much the lighter. Reactants and products are each at their lowest found, and apart, from runs that aren't among those timed here. For a metal complex that any cycle doses, a whole silane, H2, O2, O3 and N2O, that is only among the forms in which it lands from the gas. Atoms count as bonded within 1.22 times the sum of their covalent radii plus 0.1 Å, and hollows of different stacking aren't told apart.", "search": "The learned potential PET-MAD began 18 scans and 40 guesses with the bonds half made, and refined the lowest, which it also tried at 24 other places. Another learned potential climbed from 32 copies of the lowest tops. DFT tried 1 of the lowest paths, and a lower one may exist. Moves between sites and conformers are taken to be faster than the step. One calculator jumped between all these structures, which is the likely cause of any warning on its trajectory's energy.", "known_errors": ["Against 15 barriers of small molecules on Ru, Rh, Ir and NiAl, derived from measurements (three are those of functionals that match molecular beams, one of them RPBE), the mean absolute error was 0.41 eV (46% of the mean size) in rev-vdW-DF2, 0.50 (55%) in r²SCAN+rVV10, 0.35 (39%) in optB88-vdW and 0.16 (18%) in RPBE. On average rev-vdW-DF2 put the 7 from the gas 0.56 eV (77%) too low, the 5 splittings on the surface 0.29 eV (31%) too low and the 3 recombinations 0.28 eV (22%) too high. In rev-vdW-DF2, 29 differences between them of over 0.2 eV (0.87 on average) were 58% off, and 86% had the right sign. So rev-vdW-DF2 missed our pass mark (0.2 eV and 25%, with differences under 50% off and 85% right in sign). RPBE met it. Trends between faces are barely tested. No measured case had a halogen, a precursor or a large ligand, or was on Mo or a silicide.", "In all 26 whole reactions that were checked against tabulated enthalpies (of metal halides, carbonyls and RuO₄), all four methods put the way from the gaseous precursor to the film too far uphill, by a mean 1.6 to 1.9 eV a molecule (47% to 57% of the mean size). Their spread doesn't show this error, and how it's shared among the steps is unknown.", "A random 162 steps were searched again on PET-MAD alone, about three times as hard and from another seed. In rev-vdW-DF2 its top was over 0.1 eV lower (about 14% of a typical barrier) in 24, and that much higher in 11. Only 10 of the lower ones were converged saddles that lead to the products, and those were at most 0.5 eV lower.", "As a test of the program alone, VASP made r²SCAN+rVV10 single points on the same structures for 1099 steps of smaller fragments without spin. Its barriers differed from our DFT code's by a mean 0.004 eV (0.6% of their mean size), and by at most 0.03."], "outcome": "The top is a saddle that was converged on DFT's forces, with a negative curvature along its mode. DFT relaxations from its two sides gave the structures before and after it. Those could stop at 0.05 eV/Å, so either may be a shelf and no true minimum.", "top_above_the_reactants_eV": {"rev-vdW-DF2": -0.15, "r²SCAN+rVV10": -0.16, "optB88-vdW": -0.15, "RPBE": -0.2, "range": "0.05 eV, 30% of their mean size (0.01 eV without RPBE)"}, "reaction_energy_eV": {"rev-vdW-DF2": -0.36, "r²SCAN+rVV10": -0.34, "optB88-vdW": -0.43, "RPBE": -1.06, "range": "0.72 eV, 132% of their mean size (0.09 eV without RPBE)", "signs": "agree"}, "rates": {"about": "By transition-state theory, at kT/h over the highest in free energy of the top and the two sides, with no tunnelling, diffusion or count of equivalent paths. Where two fragments meet, a constant is per site, and is to be multiplied by both coverages. The adsorbate's atoms vibrate harmonically on a rigid slab, with imaginary modes and those under 50 cm⁻¹ raised to that, which understates the entropy of what is loosely bound.", "°C": [200, 300, 400], "forward": "In every method its free energy only falls, so it's at the theory's ceiling of kT/h, about 1e13 per s.", "backward": {"rev-vdW-DF2_zero_point_change_to_the_top_eV": -0.01, "rev-vdW-DF2_prefactor_over_the_top_at_300_°C_per_s": "1.5e+11", "log10_rate_constant_per_s": {"rev-vdW-DF2": [7.7, 8.5, 9.0], "r²SCAN+rVV10": [8.0, 8.7, 9.2], "optB88-vdW": [7.0, 7.9, 8.5], "RPBE": [0.3, 2.4, 3.8], "range": [7.7, 6.3, 5.4], "range_without_RPBE": [1.0, 0.8, 0.7]}}}, "in_rev-vdW-DF2": {"apart": {"IrCl(CO)3*": "Ir to 3 Ir; C to 1 Ir (×2); Cl to 1 Ir", "Zn*": "Zn to 3 Ir", "Ir(CO)3*": "Ir to 3 Ir; C to 1 Ir", "ZnCl*": "Zn to 3 Ir"}, "along_the_path": {"before": {"eV_against_the_top_on_the_structures_mesh": -0.13, "parting_Ir1–Cl8_Å": 2.69, "forming_Cl8–Zn9_Å": 3.83, "bonded": "Ir to 3 Ir; C to 1 Ir (×2); Cl to 1 Ir; Zn to 3 Ir"}, "top": {"eV_against_the_top_on_the_structures_mesh": 0.0, "parting_Ir1–Cl8_Å": 3.26, "forming_Cl8–Zn9_Å": 2.8, "bonded": "Ir to 3 Ir; C to 1 Ir (×2); Cl to 1 Ir; Zn to 3 Ir"}, "after": {"eV_against_the_top_on_the_structures_mesh": -0.1, "parting_Ir1–Cl8_Å": 3.77, "forming_Cl8–Zn9_Å": 2.36, "bonded": "Ir to 3 Ir; C to 1 Ir (×2); Cl to 1 Ir; Zn to 3 Ir"}}, "at_the_top": {"bonds_to_the_slab_Å": {"Ir1–Ir(s)": [2.67, 2.8, 2.8], "C2–Ir(s)": [2.02], "C6–Ir(s)": [2.02], "Cl8–Ir(s)": [2.39], "Zn9–Ir(s)": [2.56, 2.6, 2.79]}, "own_bonds_Å": {"Ir1–C2": 2.04, "C2–O3": 1.18, "Ir1–C4": 1.88, "C4–O5": 1.16, "Ir1–C6": 2.02, "C6–O7": 1.18, "Ir1–Zn9": 2.68}, "bader_charge_e": -0.17, "bader_charges_e": {"Ir1": 0.32, "C2": 0.84, "O3": -1.07, "C4": 0.94, "O5": -1.08, "C6": 0.83, "O7": -1.08, "Cl8": -0.42, "Zn9": 0.55}, "work_function_eV": {"clean": 5.75, "with_it": 5.95}, "d_band_centre_of_the_bonded_atoms_when_clean_eV": -2.13, "largest_move_of_a_slab_atom_Å": 0.2, "wavenumbers_cm-1": "26i 42 52 53 62 68 76 83 88 119 138 173 227 236 242 388 398 402 427 440 459 492 503 520 1785 1803 2009", "structure_Å": "Ir1 0.00 0.00 2.31; C2 -0.43 -1.99 2.20; O3 -0.66 -2.83 3.00; C4 0.20 0.15 4.18; O5 0.31 0.23 5.32; C6 -1.86 0.77 2.18; O7 -2.67 1.12 2.97; Cl8 2.81 -1.63 2.44; Zn9 2.42 1.12 2.09; Ir(s) -0.26 -1.80 0.19; Ir(s) -1.67 0.67 0.17; Ir(s) 1.09 0.64 -0.04; Ir(s) 2.52 -1.75 0.07; Ir(s) 3.88 0.64 0.00; Ir(s) 2.48 3.00 0.04"}}, "notes": ["In rev-vdW-DF2, r²SCAN+rVV10, optB88-vdW, RPBE the top lies below the reactants or the products, so the barrier is only the rise to the higher of those."], "notes_on_the_results": {"doubts": ["The minimum just before the top, with the reactants side by side, lies 0.27 eV below them apart, so the barrier from there is that much higher."]}, "run_times": ["a search for a fragment's poses with the learned potential PET-MAD (104 atoms): 757 s on 16 vCPUs (AMD EPYC).", "a search for a step's saddles with the learned potential PET-MAD (105 atoms): 1,702 s on 16 vCPUs (Intel Xeon).", "rev-vdW-DF2 search for a saddle and its ends in our DFT code, with the learned potential PET-MAD choosing the steps (105 atoms): 902 s on 16 vCPUs (AMD EPYC).", "rev-vdW-DF2 relaxation of a slab in our DFT code (96 atoms): 58 s on 16 vCPUs (AMD EPYC).", "rev-vdW-DF2 single point on a slab in our DFT code, with a search for lower electronic states, 3 runs (96 to 105 atoms): 37 to 614 s each on 16 vCPUs (AMD EPYC).", "r²SCAN+rVV10 single point on a slab in our DFT code, with a search for lower electronic states, 2 runs (96 to 105 atoms): 276 to 306 s each on 16 vCPUs (AMD EPYC).", "optB88-vdW single point on a slab in our DFT code, with a search for lower electronic states, 2 runs (96 to 105 atoms): 70 to 93 s each on 16 vCPUs (AMD EPYC).", "RPBE single point on a slab in our DFT code, with a search for lower electronic states, 2 runs (96 to 105 atoms): 52 to 77 s each on 16 vCPUs (AMD EPYC).", "searches for saddles and their ends with a learned potential, and not DFT (105 atoms): 30 s on one shared H100.", "rev-vdW-DF2 force constants of an adsorbate by finite differences in our DFT code, 2 runs (105 atoms): 726 to 963 s each on 16 vCPUs (AMD EPYC)."]}